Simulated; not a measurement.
{"material": "amorphous La₂Hf₂O₇", "nominal_atomic_percent": {"Hf": 18.18, "La": 18.18, "O": 63.64}, "how_its_cells_were_made": "The learned potential PET-MAD-S 1.6 cooled 6 melts of about 99 atoms (starting temperature 4400 to 4500 K) at 96 to 300 K/ps, with its pressure corrected to DFT's, to 45% of their starting temperature, and then to 300 K in a few ps. VASP, in r²SCAN+rVV10 without spin, then relaxed each glass's atoms and volume at 0 K. Springs kept the hot anions from pairing. So fast a quench leaves more disorder than a real glass has, and the composition may really crystallise or unmix.", "cell": "Number 3 of 6. One cell's values scatter about the glass's.", "atoms_in_the_cell": {"Hf": 18, "La": 18, "O": 63}, "structure": {"method": "A learned potential's quench, last relaxed in r²SCAN+rVV10 by our DFT code.", "cubic_cell_side_angstrom": 11.264, "positions_angstrom": {"Hf": [[7.38, 0.06, 2.67], [1.88, 2.95, 6.88], [6.48, 2.73, 5.22], [7.44, 5.65, 4.92], [4.52, 9.33, 7.54], [1.41, 3.19, 3.08], [3.45, 5.54, 8.95], [4.25, 10.14, 1.73], [5.66, 8.34, 4.65], [6.07, 5.69, 2.17], [6.32, 5.95, 7.65], [8.78, 3.57, 2.64], [9.38, 8.66, 4.0], [5.48, 7.63, 10.36], [9.24, 9.13, 0.08], [1.25, 7.99, 7.22], [2.64, 2.02, 10.62], [2.64, 5.17, 0.83]], "La": [[5.13, 2.4, 8.16], [7.44, 4.51, 10.58], [9.06, 2.78, 7.73], [3.69, 5.11, 4.82], [9.21, 7.68, 8.27], [11.09, 5.37, 5.39], [6.46, 11.13, 10.44], [4.85, 2.41, 1.83], [0.82, 11.21, 8.34], [11.02, 0.11, 4.99], [8.01, 10.55, 6.86], [3.79, 0.44, 5.06], [11.19, 4.93, 9.5], [1.84, 8.4, 3.92], [9.71, 1.59, 11.19], [1.13, 11.06, 1.62], [1.46, 8.26, 10.55], [10.28, 6.26, 1.67]], "O": [[10.98, 6.61, 7.32], [8.12, 5.58, 2.91], [2.08, 3.14, 1.1], [8.41, 9.78, 9.54], [8.19, 6.21, 6.64], [10.72, 7.11, 3.88], [11.01, 9.85, 0.14], [4.67, 2.01, 10.45], [5.56, 9.37, 9.24], [1.67, 1.1, 6.14], [1.11, 9.53, 5.9], [2.56, 1.94, 8.57], [7.78, 2.01, 9.77], [1.89, 6.74, 5.62], [4.5, 4.73, 1.44], [2.1, 5.27, 2.78], [5.69, 9.9, 3.34], [4.69, 0.03, 7.34], [7.1, 6.93, 9.23], [10.71, 4.17, 3.14], [8.23, 10.81, 0.82], [2.63, 9.21, 8.34], [10.08, 0.61, 7.16], [5.8, 0.31, 1.36], [3.23, 2.4, 3.48], [6.56, 6.51, 0.47], [3.7, 6.63, 10.81], [9.51, 9.03, 6.01], [5.37, 9.07, 0.46], [8.39, 3.68, 4.77], [11.15, 9.74, 3.37], [9.5, 4.0, 0.7], [4.88, 6.96, 3.29], [1.79, 6.61, 8.78], [5.64, 6.4, 5.76], [3.28, 0.49, 0.84], [0.41, 1.47, 3.11], [3.26, 4.42, 7.28], [2.9, 10.51, 3.31], [0.96, 6.16, 0.3], [3.91, 8.96, 5.53], [9.9, 7.31, 10.65], [0.14, 3.73, 7.27], [2.53, 9.0, 1.27], [4.56, 2.57, 5.86], [9.07, 8.32, 1.94], [2.5, 4.18, 10.16], [6.19, 1.4, 3.75], [6.92, 3.77, 1.56], [8.66, 1.63, 2.36], [7.21, 1.49, 6.64], [0.05, 9.0, 8.58], [6.35, 8.97, 6.51], [5.9, 4.42, 4.03], [1.62, 3.82, 5.05], [10.63, 2.62, 9.53], [6.65, 4.1, 6.83], [5.42, 4.72, 9.12], [8.99, 4.85, 8.93], [4.63, 7.11, 8.25], [1.05, 0.78, 10.6], [7.58, 7.64, 4.3], [8.49, 10.58, 4.17]]}}, "density": {"method": "The volume that VASP's r²SCAN+rVV10 gave after the learned potential's quench.", "known_error": "It was 4% from the measured density (root mean square) in 45 oxide glasses and dense films.", "g_per_cm3": 7.81}, "thermal_conductivity": {"method": "Calculated by the harmonic theory of Allen and Feldman, in r²SCAN+rVV10 without spin, by our plane-wave PAW DFT code. That relaxed the cell's atoms again at its volume, to 0.003 eV/Å, and found its force constants by perturbation theory, at 500 eV and Γ. They were interpolated to 4×4×4 wavevectors, with the long-ranged forces of the Born charges. A mode's diffusivity sums its couplings to the others by the heat flux, and we gave that sum's delta function a Gaussian's standard deviation of 0.94 meV, which is four spacings of the lower half of the modes. The modes have Bose–Einstein statistics, and the structure is frozen at every temperature. Anharmonicity, the long free paths of sound waves, any electrons' heat and a film's interfaces are left out.", "known_error": "It usually reads low, and it failed its check on films. For about 55 bulk oxide glasses at room temperature, it gave a median 0.8 of the measured value, and 0.65 to 1.1 for eight in ten. About a quarter of those were measured as diffusivities, which we multiplied by our own heat capacities. For 19 oxide and nitride films the median was 0.8 too, but that range was 0.5 to 1.6, and it predicted the changes between one laboratory's films no better than assuming none. In–Zn and In–Ga–Zn oxides read 0.45 to 0.75, and no oxide of Hf or Zr could be checked. Other temperatures are nearly unchecked, and the cold values can be much lower still, as Si₃N₄'s was at 100 K.", "at_300_k_w_per_m_k": 0.787, "along_x_y_and_z_at_300_k_w_per_m_k": [0.701, 0.797, 0.864], "by_temperature_w_per_m_k": {"100 K": 0.429, "150 K": 0.572, "200 K": 0.672, "250 K": 0.74, "300 K": 0.787, "400 K": 0.843, "500 K": 0.873, "600 K": 0.891}}, "dielectric_response": {"method": "Perturbation theory in r²SCAN+rVV10 by our DFT code, on a shifted 2×2×2 mesh, with the ions' part from the harmonic modes at Γ. One soft mode can dominate that part in a cell.", "known_error": "These weren't themselves checked against measurements. In 356 oxide cells both constants were a median 2% above those of a method in VASP, whose static constant erred by about 25% against measured oxides. That one was 1.6 to 1.8 times too high for five of nine films with much La or Zr, and only 0.4 to 0.6 of the four highest measured constants, those of Nb₂O₅, SrTa₂O₆, LaLuO₃ and a bismuth borate.", "electronic_dielectric_constant": 4.34, "static_dielectric_constant": 25.8, "mean_born_charges_e": {"Hf": 4.91, "La": 4.16, "O": -2.59}}, "notes_on_the_results": {"remarks": ["1 of the 6 melts showed Bragg peaks at first, and ended amorphous only when cooled again, faster."]}, "run_times": ["r²SCAN+rVV10 relaxation, perturbation theory with a field and Allen–Feldman sums in our DFT code (99 atoms): 863 s on 16 vCPUs (AMD EPYC)."]}